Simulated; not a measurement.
{"formula": "Ca3BiP", "space_group": "Pnma", "property": "dielectric response", "method": {"name": "r²SCAN perturbation theory for the field, and r²SCAN+rVV10 finite displacements for the vibrations, at 0 K", "program": "dft", "known_error": "In our tests against measurements, in r²SCAN, electronic permittivities of main-group and closed-shell compounds were typically 4% too high (65 crystals), and static ones under 20 were 4% off (85, mostly measured at room temperature)."}, "notes": ["In our tests on crystals that have gaps under 1.5 eV and no Pb or Bi, the electronic permittivity was up to 40% off.", "The indices and the reflectance, at normal incidence, hold well below the gap and above the vibrations, and the polarisability is by Clausius and Mossotti's relation. A single permittivity is a mean over directions, and the single index and the reflectance follow from the mean electronic permittivity. The principal indices are listed lowest first, and the birefringence is their spread.", "Tensors have x along a and y in the plane of a and b, and a Born tensor is that of the atom at its site's listed position, with a row for each direction of the field. An element's sites are numbered in the structure's order.", "The listed frequencies are harmonic, at Γ and transverse, with each degenerate set given once. Stability away from Γ wasn't calculated.", "The remaining notes are on the crystal's structure and ground state.", "Without spin–orbit coupling, the gap in r²SCAN+rVV10 of a compound of Pb, Bi or Po can be far wider than the real one, as it is in PbTe and Bi₂Te₃.", "With spin–orbit coupling a gap in r²SCAN+rVV10 is usually too narrow, so it needn't be nearer the real one than the gap without."], "caution": "Some of these results are doubtful; see the notes after them.", "values": {"static_permittivity": 19.8, "electronic_permittivity": 8.62, "ionic_permittivity": 11.2, "refractive_index": 2.94, "principal_refractive_indices": [2.9, 2.931, 2.975], "birefringence": 0.075, "reflectance_below_the_gap": 0.242, "electronic_polarisability_Å3_per_formula_unit": 26.5, "static_permittivity_tensor": [[18.1, 0, 0], [0, 23.6, 0], [0, 0, 17.6]], "electronic_permittivity_tensor": [[8.85, 0, 0], [0, 8.59, 0], [0, 0, 8.41]], "born_charges_e": [{"site": "Ca1", "mean": 2.13, "tensor": [[2.1, 0, -0.32], [0, 2.21, 0], [-0.27, 0, 2.08]]}, {"site": "Ca2", "mean": 2.21, "tensor": [[2.28, 0.03, -0.02], [0, 2.18, 0.36], [-0.02, 0.34, 2.16]]}, {"site": "Bi", "mean": -3.02, "tensor": [[-3.08, 0, -0.04], [0, -3.04, 0], [0.06, 0, -2.95]]}, {"site": "P", "mean": -3.52, "tensor": [[-3.59, -0.14, 0.3], [-0.34, -3.52, -0.19], [-0.28, 0.34, -3.46]]}], "infrared_active_frequencies_cm-1": [53, 54, 62, 83, 94, 100, 108, 113, 123, 131, 137, 159, 160, 160, 162, 165, 258, 263, 266, 283, 289, 291, 294, 307, 315], "permittivity_that_each_adds": [0.62, 0.09, 3.55, 1.55, 0.87, 0.12, 0.06, 0.01, 0.08, 0.02, 0.32, 0.47, 0.68, 0.47, 0.16, 0.26, 0.0, 0.04, 0.05, 0.02, 0.47, 0.07, 0.58, 0.15, 0.44], "other_optical_frequencies_cm-1": [39, 49, 52, 55, 59, 62, 74, 74, 77, 82, 96, 100, 110, 111, 118, 138, 143, 154, 159, 166, 170, 174, 203, 204, 205, 211, 243, 264, 264, 275, 294, 314], "highest_polar_longitudinal_frequency_cm-1": 345}, "structure": {"cell": {"a": 7.785, "b": 10.643, "c": 7.479}, "sites": [["Ca", "4c", 0.0385, 0.25, 0.0992], ["Ca", "8d", 0.1986, 0.0506, 0.6961], ["Bi", "4c", 0.4391, 0.25, 0.9842], ["P", "4a", 0, 0, 0]], "relaxed_in": "r²SCAN+rVV10", "starting_structure": "a calculated one from the Open Quantum Materials Database"}, "ground_state": {"method": "r²SCAN+rVV10", "program": "dft", "energy_above_hull_meV_per_atom": 0, "magnetic_order": "none"}, "notes_on_the_results": {"notes": ["The least direct gap is only 1.37 eV in r²SCAN+rVV10, whose gaps are usually too narrow, and spin–orbit coupling is left out, so the electronic permittivity and the figures that follow from it may be far off.", "Of the 11.2 that the ions add to the mean permittivity, 3.55 comes from the vibration at 62 cm⁻¹ (kinetic energy 72% Ca and 24% Bi) and 1.55 from that at 83 cm⁻¹ (66% Ca and 28% Bi). The lowest vibration that adds 0.1 or more is at 53 cm⁻¹ (85% Bi and 14% Ca), and adds 0.62. The polar vibrations' mean frequency, weighted by what each adds and taken over inverse squares, is 82 cm⁻¹.", "The lowest optical vibration's kinetic energy is 79% Bi and 19% Ca, and the highest one's 60% P and 40% Ca.", "The structure's symmetry forbids piezoelectricity."]}, "run_times": {"this_property": ["r²SCAN+rVV10 finite-difference Γ-point phonons with their ground state (20 atoms, 36 k-points): 4.3 min on 16 vCPUs (Intel Xeon).", "r²SCAN DFPT permittivity and Born charges with their ground state (20 atoms, 36 k-points, further k-points of its own for the field's response): 1.9 min on 16 vCPUs (AMD EPYC).", "Together these used 1.7 vCPU-hours."]}}